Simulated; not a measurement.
{"formula": "BaSrCa2Pt", "space_group": "P4/mmm", "property": "Bader charges", "method": {"name": "r²SCAN, with Bader's analysis of the density", "program": "our DFT code", "known_error": "In our tests on over 100 crystals, our DFT code's and VASP's mean charges of an element differed by 0.01 e in the median, and by about 0.3 e at most, in perchlorates, where our DFT code's match a calculation with all the electrons."}, "notes": ["A Bader charge is not an oxidation state: in a salt it's usually smaller, and in an alloy it also counts how the atoms share the space.", "Our own script averages the atoms' charges, and gives any maximum of the density on a bond between two like atoms of a non-metal or metalloid to those atoms.", "Electrons between the atoms, as in an electride, count as an atom's unless the density has a maximum there.", "The values leave out spin–orbit coupling."], "structure": {"cell": {"a": 5.789, "c": 6.18}, "sites": [["Ba", "1a", 0, 0, 0], ["Sr", "1c", 0.5, 0.5, 0], ["Ca", "2e", 0, 0.5, 0.5], ["Pt", "1b", 0, 0, 0.5]], "relaxed_in": "r²SCAN", "starting_structure": "a calculated one from the Alexandria database"}, "values": {"mean_charges_e": {"Ba": 0.84, "Sr": -0.15, "Ca": 1.0, "Pt": -2.69}, "mean_basin_volumes_Å3": {"Ba": 37.3, "Sr": 59.5, "Ca": 25.7, "Pt": 58.8}}, "ground_state": {"method": "r²SCAN", "program": "our DFT code", "energy_above_hull_meV_per_atom": 67, "magnetic_order": "none"}, "run_times": {"this_property": ["Our DFT code, r²SCAN single point with Bader charges (5 atoms, 432 k-points): 9 s on 4 vCPUs (AMD EPYC)."]}}